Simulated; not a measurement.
{"formula": "La5O4(TeO3)2Cl3", "space_group": "C2/m", "property": "electric field gradients and quadrupole couplings", "method": {"name": "r²SCAN", "program": "dft", "known_error": "In our tests on 74 crystals, 83 quadrupole couplings of various elements lay typically 10% from the measured ones, and within 25% four times in five, though small ones can be far off."}, "notes": ["The gradients are for atoms at rest. Vzz is the tensor's principal value of largest size. A coupling is the size of eQVzz/h, for the isotope's tabulated quadrupole moment Q (Stone, IAEA, INDC(NDS)-0833, 2021). A site's number counts its element's sites in the structure's order.", "Spin–orbit coupling is left out, which can move the gradients at and beside Te. In our tests it moved some heavy elements' by next to nothing, and Bi's in Bi₂Se₃ by over half.", "The remaining notes are on the crystal's structure and ground state.", "The gap in r²SCAN is typically 20 to 30% too narrow, by our tests."], "caution": "Some of these results are doubtful; see the notes after them.", "structure": {"cell": {"a": 13.062, "b": 5.733, "c": 10.288, "beta": 91.55}, "sites": [["La", "2a", 0, 0, 0], ["La", "4i", 0.2925, 0, 0.1074], ["La", "4i", 0.3927, 0, 0.7646], ["Te", "4i", 0.0804, 0, 0.675], ["Cl", "2d", 0, 0.5, 0.5], ["Cl", "4i", 0.1647, 0, 0.3539], ["O", "4i", 0.2167, 0, 0.727], ["O", "8j", 0.0468, 0.2401, 0.7933], ["O", "8j", 0.147, 0.254, 0.058]], "relaxed_in": "r²SCAN", "starting_structure": "a guess, made by putting other elements into another crystal's structure, and relaxing or resizing it with learned potentials"}, "values": {"sites": {"La1": {"Vzz_1e21_V_per_m2": -13.6, "asymmetry": 0.41, "isotope": "139La", "quadrupole_coupling_size_MHz": 67.8, "highest_NQR_line_MHz": 14.3}, "La2": {"Vzz_1e21_V_per_m2": -7.47, "asymmetry": 0.87, "isotope": "139La", "quadrupole_coupling_size_MHz": 37.2, "highest_NQR_line_MHz": 7.33}, "La3": {"Vzz_1e21_V_per_m2": -15.6, "asymmetry": 0.28, "isotope": "139La", "quadrupole_coupling_size_MHz": 77.6, "highest_NQR_line_MHz": 16.5}, "Te": {"Vzz_1e21_V_per_m2": -48.7, "asymmetry": 0.14}, "Cl1": {"Vzz_1e21_V_per_m2": 2.4, "asymmetry": 0.95, "Vzz_axis": "towards a neighbouring La", "isotope": "35Cl", "quadrupole_coupling_size_MHz": 4.73, "highest_NQR_line_MHz": 2.7}, "Cl2": {"Vzz_1e21_V_per_m2": -1.84, "asymmetry": 0.28, "Vzz_axis": "at 54° to its shortest bond (to La)", "isotope": "35Cl", "quadrupole_coupling_size_MHz": 3.63, "highest_NQR_line_MHz": 1.84}, "O1": {"Vzz_1e21_V_per_m2": 9.97, "asymmetry": 0.25, "isotope": "17O", "quadrupole_coupling_size_MHz": 6.17, "highest_NQR_line_MHz": 1.83}, "O2": {"Vzz_1e21_V_per_m2": 10.2, "asymmetry": 0.12, "isotope": "17O", "quadrupole_coupling_size_MHz": 6.29, "highest_NQR_line_MHz": 1.88}, "O3": {"Vzz_1e21_V_per_m2": -1.0, "asymmetry": 0.77, "isotope": "17O", "quadrupole_coupling_size_MHz": 0.616, "highest_NQR_line_MHz": 0.169}}}, "ground_state": {"method": "r²SCAN", "program": "dft", "energy_above_hull_meV_per_atom": 0, "magnetic_order": "none"}, "notes_on_the_results": {"notes": ["By Löwdin's projections, Cl1's p orbital along the axis of Vzz holds 1.81 electrons, and the two across it 1.90 each on average; Cl2's p orbital along the axis of Vzz holds 1.88 electrons, and the two across it 1.84 each on average. These counts move charge from anions to cations, so they compare only between sites with like neighbours, and to about 0.03 electron. In our tests an imbalance of under 0.2 electron followed the gradient poorly.", "Where the asymmetry is near 1, Vzz's sign and axis say little."]}, "run_times": {"this_property": ["r²SCAN single point with electric field gradients (20 atoms, 108 k-points): 15 s on 16 vCPUs (Intel Xeon).", "r²SCAN single point (20 atoms, 108 k-points): 29 s on 16 vCPUs (Intel Xeon).", "Together these used 12 vCPU-minutes."]}}